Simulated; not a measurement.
{"formula": "CaAgBi", "space_group": "P6_3/mmc", "property": "Seebeck coefficient against doping and temperature", "of": {"carriers": "electrons"}, "method": {"name": "Boltzmann equation at a constant relaxation time, on HSE06's bands with spin–orbit coupling, as our own script fitted them to its levels and r²SCAN's", "program": "The DFT code and BoltzTraP2 26.3.1", "known_error": "In our tests on five undoped semimetals at 300 K, it had the wrong sign in two, and missed the measured coefficients by 8 to 79 μV/K, while it gave another, Fe₂VAl, a false gap of about 1 eV. In later tests with the DFT code on ScAs and WSi₂, whose bands overlap by over 1 eV, it had the right signs, and missed their small coefficients by up to 7 μV/K. Our only test on a doped crystal whose bands overlap by over 0.1 eV in r²SCAN was Cu₃SbSe₄, which is really a semiconductor, and there it missed measured coefficients by up to 370 μV/K."}, "notes": ["BoltzTraP2 interpolated the bands from 391 k-points that symmetry leaves distinct, and misses further points near the edges by about 4 meV.", "Each mass is that of one parabolic band with as many electrons and the same conductivity or Seebeck coefficient. Those are of the electrons alone, and count the undoped crystal's own among them.", "The values without an axis are for grains of all orientations side by side.", "While one sign of carrier conducts, the coefficient depends on how the relaxation time changes with energy, and not on its length. The second set of values has scattering in proportion to the density of states, which in doped crystals missed measurements by more, nearly always falling short, and sometimes had the wrong sign. Among undoped semimetals it had the measured sign in CoSi, NbP, NbAs, TaAs and ScAs, but on r²SCAN's bands not in Fe₂VAl.", "Doping only moves the Fermi level in the static crystal's bands, which is crude at 10²¹ per cm³. Phonon drag and polarons are left out, and whether the crystal can be so doped or so heated isn't calculated.", "The remaining notes are on the crystal's structure and ground state.", "A real form can lie above another if it is made at high pressure or temperature. DFT can also misrank two forms, as r²SCAN puts rutile above anatase, and hcp Co above bcc."], "caution": "Some of these results are doubtful; see the notes after them.", "values": {"net_doping_per_cm3": [1e+18, 1e+19, 1e+20, 1e+21], "seebeck_coefficient_microvolt_per_K": {"300 K": [-34, -35, -38, -32], "600 K": [-55, -56, -64, -57], "900 K": [-68, -69, -80, -78]}, "seebeck_coefficient_with_scattering_by_density_of_states_microvolt_per_K": {"300 K": [11, 9, -7, -18], "600 K": [33, 31, 15, -24], "900 K": [32, 31, 23, -22]}, "seebeck_coefficient_by_axis_microvolt_per_K": {"a": {"300 K": [-37, -38, -40, -33], "600 K": [-60, -61, -68, -58], "900 K": [-75, -76, -86, -79]}, "c": {"300 K": [-17, -18, -24, -25], "600 K": [-21, -22, -35, -48], "900 K": [-19, -21, -37, -66]}}, "conductivity_over_relaxation_time_1e18_per_ohm_m_s": {"300 K": [28, 29, 34, 98], "600 K": [30, 31, 36, 98], "900 K": [33, 34, 38, 96]}, "conductivity_over_relaxation_time_by_axis_1e18_per_ohm_m_s": {"a": {"300 K": [37, 38, 45, 130], "600 K": [40, 40, 47, 130], "900 K": [44, 44, 50, 130]}, "c": {"300 K": [11, 11, 12, 28], "600 K": [12, 12, 13, 28], "900 K": [13, 13, 14, 27]}}, "undoped_seebeck_coefficient_microvolt_per_K": {"300 K": -34, "600 K": -55, "900 K": -67}, "undoped_seebeck_coefficient_with_scattering_by_density_of_states_microvolt_per_K": {"300 K": 11, "600 K": 33, "900 K": 32}, "undoped_seebeck_coefficient_by_axis_microvolt_per_K": {"a": {"300 K": -37, "600 K": -60, "900 K": -75}, "c": {"300 K": -17, "600 K": -20, "900 K": -19}}, "undoped_conductivity_over_relaxation_time_1e18_per_ohm_m_s": {"300 K": 28, "600 K": 30, "900 K": 33}, "undoped_conductivity_over_relaxation_time_by_axis_1e18_per_ohm_m_s": {"a": {"300 K": 37, "600 K": 40, "900 K": 43}, "c": {"300 K": 11, "600 K": 12, "900 K": 13}}, "undoped_carriers_of_each_sign_per_cm3": {"300 K": 1.3e+20, "600 K": 1.4e+20, "900 K": 1.7e+20}, "fermi_level_above_the_conduction_band_bottom_eV": {"300 K": [0.1, 0.1, 0.13, 0.35], "600 K": [0.08, 0.08, 0.12, 0.35], "900 K": [0.06, 0.06, 0.1, 0.33]}, "conductivity_mass_in_electron_masses": {"300 K": [0.26, 0.26, 0.26, 0.29], "600 K": [0.27, 0.27, 0.27, 0.3], "900 K": [0.28, 0.28, 0.28, 0.31]}, "seebeck_mass_in_electron_masses": {"300 K": [0.91, 0.91, 0.92, 1.1], "600 K": [0.94, 0.94, 0.95, 1.1], "900 K": [0.98, 0.98, 0.99, 1.1]}, "highest_power_factor_over_relaxation_time_1e10_W_per_m_K2_s": {"300 K": 10, "600 K": 32, "900 K": 59}, "doping_at_that_power_factor_per_cm3": {"300 K": 9e+20, "600 K": 1e+21, "900 K": 1e+21}, "seebeck_coefficient_at_that_power_factor_microvolt_per_K": {"300 K": -34, "600 K": -58, "900 K": -78}, "overlap_of_these_bands_eV": 0.29}, "structure": {"cell": {"a": 4.82, "c": 7.96}, "sites": [["Ca", "2a", 0, 0, 0], ["Ag", "2c", "1/3", "2/3", 0.25], ["Bi", "2d", "1/3", "2/3", 0.75]], "relaxed_in": "r²SCAN+rVV10", "starting_structure": "a calculated one from the Materials Project"}, "ground_state": {"method": "r²SCAN+rVV10", "program": "dft", "energy_above_hull_meV_per_atom": 44, "magnetic_order": "none"}, "notes_on_the_results": {"notes": ["The bands are r²SCAN's, corrected by a fit to HSE06's own levels at 62 k-points. Near the edges the fit misses a point that is left out of it by about 20 meV, on average.", "The bands have an overlap of 0.29 eV, against an overlap of 0.30 eV in r²SCAN with spin–orbit coupling. A narrow gap or an overlap can change much with the method, and these results with it.", "Within 0.3 eV of their bottom, the conduction bands have minima at M (3 valleys) and at a point near k = (0, 0, 0.33) (2 valleys, 0.26 eV higher). Here k is in the reciprocal axes of the conventional cell. Near the conduction band's bottom the fit misses one of HSE06's own levels by 40 meV, so a valley there may be only the fit's, and the electrons' masses and coefficients may be well off. Valleys with a barrier of under 15 meV between them count as one.", "If the real crystal has a gap, even HSE06 may leave it too narrow or closed, since the structure was relaxed without one, which can move the bonds that set it.", "The undoped crystal's own electrons and holes change the coefficient by 10 μV/K or more up to 10²⁰ per cm³ at 300 K, up to 10²⁰ at 600 K and up to 10²¹ at 900 K, and the second set's often at heavier doping and lower temperature too. Those values hang on the overlap, and on giving electrons and holes the same relaxation time.", "The undoped values hang on the overlap, and the coefficient above all on the assumption that electrons and holes have the same relaxation time. At 300, 600 and 900 K the two sets disagree even in its sign, so the bands alone don't settle it.", "The highest power factor is sought among the dopings of 10¹⁷ to 10²¹ per cm³ that give the coefficient the carriers' own sign, and leave the Fermi level within 0.5 eV of the overlap. At 900 K it is still rising at one of those limits. At 300, 600 and 900 K its coefficient is under 100 μV/K in size, so the carriers' own conduction of heat would leave a poor thermoelectric.", "The remaining notes are on the crystal's structure and ground state.", "The crystal lies 44 meV per atom above another structure of this formula, one from the Materials Project in space group P6_3mc.", "The ground state's bands, in r²SCAN+rVV10, touch or overlap only slightly, and that functional can close a real gap.", "Spin–orbit coupling takes the ground state's density of states at the Fermi level from 0.04 to 0.08 per eV per atom."]}, "run_times": {"this_property": ["r²SCAN single point, 2 runs (6 atoms): 7 s (75 k-points) and 12 s (700 k-points) on 4 vCPUs (Intel Xeon).", "r²SCAN single point with band energies, 3 runs (6 atoms, 320 k-points): from 9 s (bands at 15 k-points) to 18 s (bands at 138 k-points) on 4 vCPUs (Intel Xeon), summing to 39 s.", "r²SCAN single point with band energies (6 atoms, 320 k-points, bands at 358 k-points): 9 s on 16 vCPUs (AMD EPYC).", "r²SCAN+SOC single point with band energies, 8 runs (6 atoms, 486 k-points): from 11 s (bands at 3 k-points) to 35 s (bands at 120 k-points) on 16 vCPUs (AMD EPYC), summing to 2.8 min.", "Gaussian-process model of a hybrid's correction to the bands, 5 runs: 1 to 2 s each on 4 vCPUs (Intel Xeon), summing to 9 s.", "HSE06+SOC single point with band energies, 4 runs (6 atoms, 48 k-points, light settings): from 90 s to 2.1 min (both of those: bands at 12 k-points) on 16 vCPUs (AMD EPYC), summing to 6.9 min.", "BoltzTraP2, band interpolation and Boltzmann transport (6 atoms, 8 bands, 391 irreducible k-points): 19 s on 4 vCPUs (Intel Xeon).", "BoltzTraP2, band interpolation and search for valleys (6 atoms, 8 bands, 391 irreducible k-points): 14 s on 4 vCPUs (Intel Xeon).", "Together these used 2.7 vCPU-hours."]}}